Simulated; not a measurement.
{"formula": "PdH2Br6", "space_group": "C2/c", "property": "band gap", "method": {"name": "HSE06, without phonons or spin–orbit coupling, but for the values that name the coupling", "program": "dft", "known_error": "In our tests on nine compounds of Pd, Pt or Ir without moments, none an oxide, fluoride or chloride, HSE06 missed the measured gap by 0.3 eV on average, either way."}, "notes": ["Coordinates of k are in the reciprocal axes of the conventional cell."], "values": {"band_gap_eV": 1.74, "gap_type": "direct", "valence_top_at": "zone-boundary point k = (1, 0, 0)", "conduction_bottom_at": "zone-boundary point k = (1, 0, 0)", "least_direct_gap_eV": 1.74, "band_gap_with_spin_orbit_eV": 1.69}, "structure": {"cell": {"a": 15.157, "b": 5.931, "c": 11.278, "beta": 102.47}, "sites": [["Pd", "4e", 0, 0.1359, 0.25], ["H", "8f", 0.1772, 0.3811, 0.3523], ["Br", "8f", 0.0462, 0.1617, 0.4704], ["Br", "8f", 0.1588, 0.1279, 0.2346], ["Br", "8f", 0.1647, 0.5471, 0.4498]], "relaxed_in": "r²SCAN+rVV10", "starting_structure": "a calculated one from the Alexandria database"}, "ground_state": {"method": "r²SCAN+rVV10", "program": "dft", "energy_above_hull_meV_per_atom": 124, "band_gap_eV": 1.02, "magnetic_order": "none"}, "notes_on_the_results": {"notes": ["The conduction bands are as low at a point near k = (0, 0.38, 0), to within 0.01 eV.", "The gap with spin–orbit coupling is HSE06's, less the 0.05 eV that the coupling takes from the gap in r²SCAN on this structure."]}, "run_times": {"this_property": ["HSE06 single point with band energies (18 atoms, 30 k-points, bands at 6 k-points): 14 s on 32 vCPUs (AMD EPYC).", "r²SCAN single point (18 atoms, 24 k-points): 15 s on 4 vCPUs (Intel Xeon).", "r²SCAN single point (18 atoms, 100 k-points): 29 s on 16 vCPUs (Intel Xeon).", "r²SCAN single point with band energies (18 atoms, 24 k-points, bands at 63 k-points): 7 s on 16 vCPUs (AMD EPYC).", "r²SCAN single point with band energies (18 atoms, 24 k-points, bands at 14 k-points): 7 s on 4 vCPUs (AMD EPYC).", "r²SCAN+SOC single point with band energies (18 atoms, 24 k-points, with a search for the band edges over many further k-points): 16 s on 16 vCPUs (Intel Xeon).", "Together these used 23 vCPU-minutes.", "Of these, the runs added for a study of the band edges with spin–orbit coupling (methods run: r²SCAN, r²SCAN+SOC) used 15 vCPU-minutes.", "A calculation may also rest on runs that weren't added for it."]}}